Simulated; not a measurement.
{"formula": "Au2Ga2Se3S", "space_group": "C2", "property": "orbital make-up of the electronic states", "method": {"name": "r²SCAN, with Löwdin's projections of the states", "program": "our DFT code", "known_error": "In our tests on 61 crystals, our DFT code and VASP agreed within 0.05 eV on a centre and 1 point on a share nine times in ten, but another choice of orbitals often changes a share by 10 to 60% of itself, and typically moves a centre by 0.1 eV, or by 0.3 for an early metal's d and 0.7 for a metal's p."}, "notes": ["Our DFT code projects the states on free atoms' orbitals, made orthogonal by Löwdin's method, and our own script averages over energy, so counts and shares are approximate.", "A shell's centre is the mean energy of the middle 80% of its filled states, over all its element's atoms, and its marks are the means around their 10% and 90% points. Its count includes its share of the bonds, so a formally empty shell has one too.", "The shares of the highest filled and the lowest empty state are means over any states that are degenerate with them. Those within 0.3 eV can differ, since a flatter band nearby can outweigh that state.", "The rest of the states lies in shells that aren't named, such as most elements' outer s, or in no orbital, as between the atoms. Most metals' empty p shells aren't projected on, so their neighbours' counts and shares take in part of that weight.", "These states are calculated without spin–orbit coupling, which would split Au 5d and Se 4p.", "The remaining notes are on the crystal's structure and ground state.", "The gap in r²SCAN is typically 20 to 30% too narrow, by our tests.", "With spin–orbit coupling a gap in r²SCAN is usually too narrow, so it needn't be nearer the real one than the gap without."], "caution": "The crystal's structure or ground state is in some doubt; see the notes after the results.", "values": {"filled_shells": {"Au 5d": {"electrons_per_atom": 9.6, "centre_eV": -2.85, "lower_mark_eV": -4.7, "upper_mark_eV": -1.2}, "Ga 4s": {"electrons_per_atom": 1.1, "centre_eV": -7.05, "lower_mark_eV": -13.5, "upper_mark_eV": -3.1}, "Ga 4p": {"electrons_per_atom": 1.7, "centre_eV": null, "lower_mark_eV": null, "upper_mark_eV": -1.3}, "Se 4p": {"electrons_per_atom": 4.5, "centre_eV": -2.63, "lower_mark_eV": -5.6, "upper_mark_eV": -0.4}, "S 3p": {"electrons_per_atom": 4.6, "centre_eV": -3.76, "lower_mark_eV": -6.6, "upper_mark_eV": -0.8}}, "shares_within_0.3_eV_of_the_valence_band_top_percent": {"Se 4p": 52, "Au 5d": 25, "S 3p": 11, "Ga 4p": 2, "Ga 4s": 1, "the rest": 9}, "shares_within_0.3_eV_of_the_conduction_band_bottom_percent": {"Ga 4s": 30, "Se 4p": 28, "Au 5d": 8, "Ga 4p": 3, "S 3p": 2, "the rest": 29}, "shares_of_the_highest_filled_state_percent": {"Se 4p": 43, "Au 5d": 30, "S 3p": 15, "Ga 4p": 2, "the rest": 9}, "shares_of_the_lowest_empty_state_percent": {"Ga 4s": 30, "Se 4p": 26, "Au 5d": 12, "Ga 4p": 2, "S 3p": 1, "the rest": 30}}, "structure": {"cell": {"a": 12.291, "b": 5.989, "c": 6.057, "beta": 120.6}, "sites": [["Au", "4c", 0.1301, 0, 0.7077], ["Ga", "4c", 0.1242, 0.4964, 0.3538], ["Se", "2a", 0, 0.7349, 0], ["Se", "4c", 0.2721, 0.6983, 0.7489], ["S", "2b", 0, 0.3125, 0.5]], "relaxed_in": "r²SCAN", "starting_structure": "a calculated one from the Open Quantum Materials Database"}, "ground_state": {"method": "r²SCAN", "program": "our DFT code", "energy_above_hull_meV_per_atom": 71, "magnetic_order": "none"}, "notes_on_the_results": {"notes": ["Part of Ga 4p lies far down, among the s bands, which pull its lower mark down to −13.3 eV, and can pull its centre too, which comes out at −5.63 eV, so neither is given as a value.", "Energies are from the valence-band top, and states are counted down to −12 eV, or −17 for Ga 4s, Ga 4p, Se 4p and S 3p. A shell may have gaps between its marks, so its centre is a mean and needn't be a level. Weight in a distant band can pull a mark far out, and the centre too.", "The remaining notes are on the crystal's structure and ground state.", "The crystal's relaxation moved far from the starting structure."]}, "run_times": {"this_property": ["Our DFT code, r²SCAN single point with density of states (8 atoms, 5×5×5 k-mesh, 11×11×11 k-mesh for the density of states): 38 s on 16 vCPUs (AMD EPYC)."]}}